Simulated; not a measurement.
{"formula": "Ca2Au2Sn", "space_group": "Immm", "property": "Mössbauer parameters", "of": {"nucleus": "197Au"}, "method": {"name": "r²SCAN", "program": "dft", "known_error": "Those of linear gold(I) were 11 to 38% too small, and those of square-planar gold(III) up to 1.9 mm/s off, most of all where the measured one is near zero."}, "notes": ["Spin–orbit coupling is left out, which can move the gradients at and beside Au and Sn. In our tests it moved some heavy elements' by next to nothing, and Bi's in Bi₂Se₃ by over half.", "The line was fitted to shifts from −1.47 to +2.45 mm/s, so one outside that range may be further off."], "structure": {"cell": {"a": 4.482, "b": 6.396, "c": 8.55}, "sites": [["Ca", "4i", 0, 0, 0.2946], ["Au", "4g", 0, 0.2853, 0], ["Sn", "2b", 0, 0.5, 0.5]], "relaxed_in": "r²SCAN", "starting_structure": "a calculated one from the Alexandria database"}, "values": {"sites": {"Au": {"isomer_shift_mm_per_s": null, "quadrupole_splitting_mm_per_s": 3.83, "Vzz_1e21_V_per_m2": 36.0, "asymmetry": 0.17, "Vzz_axis": "along c"}}}, "ground_state": {"method": "r²SCAN", "program": "dft", "energy_above_hull_meV_per_atom": 27, "magnetic_order": "none"}, "notes_on_the_results": {"notes": ["The parameters are for atoms at rest. Velocities are for the γ ray of 77.3 keV. The splitting has the sign of eQVzz, for the ground level's tabulated quadrupole moment Q of +547 mb (Stone, IAEA, INDC(NDS)-0833, 2021).", "At Au the isomer shift comes out as +5.29 mm/s.", "By Löwdin's projections in the DFT code, Au's d orbitals hold 9.69 electrons, and dxy + dx²−y² − (dxz + dyz)/2 − dz² is −0.02, with z along the axis of Vzz. These counts move charge from anions to cations, so they compare only between sites with like neighbours, and to about 0.03 electron. A positive imbalance makes Vzz more positive, but uneven p orbitals, which aren't counted, often outweigh it.", "The isomer shift is against a source in Pt, from the density at the nucleus by a straight line that is fitted to the measured shifts of 12 sites. It misses those by nearly a fifth of their range, so the shift isn't given as a value."]}, "run_times": {"this_property": ["r²SCAN single point with electric field gradients (5 atoms, 3,200 k-points): 86 s on 4 vCPUs (Intel Xeon).", "r²SCAN single point with electric field gradients on a coarser k-mesh as a check (5 atoms, 1,536 k-points): 20 s on 4 vCPUs (Intel Xeon).", "r²SCAN single point (5 atoms, 768 k-points): 21 s on 4 vCPUs (AMD EPYC).", "Together these used 8.5 vCPU-minutes."]}}